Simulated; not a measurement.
{"formula": "La3Sn4Bi", "space_group": "I4/mcm", "property": "relaxed structure and formation energy", "method": {"name": "r²SCAN", "program": "dft", "known_error": "On alloys and other crystals with few anions or none in our tests, it missed measured formation enthalpies by 0.05 eV per atom and volumes by 1.5% on average. Its competing phases and elements may have used any of our builds. Put on one zero, their energies agreed within 0.13 meV per atom in nine of ten, but about one magnetic run in fifty ended in another state."}, "notes": ["A learned potential took the relaxation's first steps, and DFT finished it. No distortion of lower symmetry was looked for, except any that an order of spins or orbitals brings, so the crystal may be unstable against one.", "The values with spin–orbit coupling rest on a further run, with no atom moved. All the others leave it out.", "The hull is built from a list of measured and predicted phases of these elements, in the same method. Most of those were relaxed by a learned potential and then loosely by DFT, which in a few left the potential's cell as it was.", "Without spin–orbit coupling, which lowers free atoms of Tl, Pb, Bi and Po, the cohesive energy is too high.", "The states at the Fermi level are averaged over about 0.1 eV.", "A label such as La1 counts that element's sites, in the structure's order.", "The formation energy is relative to double hcp La, grey Sn and rhombohedral Bi.", "Our list of phases has no other structure of this formula, so none was compared.", "r²SCAN puts grey tin, the reference for Sn, about 0.1 eV per atom too far below white tin, the metal (against the real difference in Mehl et al., arXiv:2010.07168). So a metal's formation energy can be about 0.1 eV too high for each Sn atom, as our fit to measured intermetallics also finds, with a wide scatter. That changes its energy above the hull only where elemental Sn is a competing phase."], "values": {"formation_energy_eV_per_atom": -0.846, "energy_above_hull_meV_per_atom": 27, "cohesive_energy_eV_per_atom": 4.24, "band_gap_eV": 0.0, "states_at_fermi_level_per_eV_per_atom": 0.62, "unenhanced_sommerfeld_coefficient_mJ_per_K2_per_mol_of_atoms": 1.46, "density_g_per_cm3": 7.49, "volume_Å3_per_atom": 30.5, "magnetic_order": "none", "formation_energy_with_spin_orbit_eV_per_atom": -0.847, "band_gap_with_spin_orbit_eV": 0.0, "states_at_fermi_level_with_spin_orbit_per_eV_per_atom": 0.62, "dimensions_of_bonding": 3, "is_polar": false, "nearest_neighbours_Å": {"Sn–Sn": 2.99, "La–Bi": 3.17}, "neighbours": {"La1": "2 Bi at 3.17 Å (180° apart) and 8 Sn at 3.51 Å", "La2": "2 Bi at 3.29 Å, 6 Sn (2 at 3.38 and 4 at 3.49 Å) and 1 La at 4.01 Å [2 more Sn at 4.05 Å]", "Sn": "4 Sn (2 at 2.99, 1 at 3.28 and 1 at 3.43 Å) and 5 La (1 at 3.38, 2 at 3.49 and 2 at 3.51 Å) [1 more La at 4.05 Å]", "Bi": "6 La (2 at 3.17 and 4 at 3.29 Å) [octahedron]"}, "lowest_mixture_of_other_formulas": [{"formula": "La3Sn5", "space_group": "Fdd2", "share_of_atoms": 0.4, "formation_energy_eV_per_atom": -0.801, "structure_is_by_analogy": true}, {"formula": "La2Sn5", "space_group": "Cmmm", "share_of_atoms": 0.35, "formation_energy_eV_per_atom": -0.641, "structure_is_from": "the Materials Project"}, {"formula": "LaBi", "space_group": "Fm-3m", "share_of_atoms": 0.25, "formation_energy_eV_per_atom": -1.312, "structure_is_from": "the Materials Project"}], "energy_above_that_mixture_meV_per_atom": 27}, "structure": {"cell": {"a": 8.779, "c": 12.663}, "sites": [["La", "4a", 0, 0, 0.25], ["La", "8h", 0.1614, 0.6614, 0], ["Sn", "16l", 0.1381, 0.6381, 0.3191], ["Bi", "4c", 0, 0, 0]], "relaxed_in": "r²SCAN", "before_relaxation": {"source": "a guess, made by putting other elements into another crystal's structure, and relaxing or resizing it with learned potentials", "space_group": "I4/mcm", "cell": {"a": 8.777, "c": 12.523}, "sites": [["La", "4a", 0, 0, 0.25], ["La", "8h", 0.1604, 0.6604, 0], ["Sn", "16l", 0.1424, 0.6424, 0.3156], ["Bi", "4c", 0, 0, 0]]}}, "notes_on_the_results": {"notes": ["The relaxed crystal is itself among the listed phases, one built by analogy with a form of Sr₃Sn₄Bi.", "No lower state came from starting with parallel or opposed spins."]}, "run_times": {"relaxation_and_ground_state": ["The learned potential PET-MAD, first guess at the structure, which DFT may not use (16 atoms): 9 s on 4 vCPUs (AMD EPYC).", "r²SCAN single point, 7 runs (16 atoms): from 14 s (75 k-points, light settings) to 35 s (75 k-points, spin-polarised, light settings) on 4 vCPUs (AMD EPYC), summing to 3.1 min.", "r²SCAN single point, 5 runs: from 10 s (16 atoms, 200 k-points) to 26 s (16 atoms, 75 k-points, spin-polarised, light settings) on 16 vCPUs (AMD EPYC), summing to 92 s.", "r²SCAN relaxation (16 atoms, 75 k-points, 7 steps): 14 s on 16 vCPUs (AMD EPYC).", "r²SCAN single point with band energies (16 atoms, 5×5×5 k-mesh, bands at 61 k-points): 14 s on 16 vCPUs (AMD EPYC).", "r²SCAN single point with density of states (16 atoms, 75 k-points, 600-point k-mesh for the density of states): 24 s on 16 vCPUs (AMD EPYC).", "r²SCAN+SOC single point with density of states (16 atoms, 75 k-points, 600-point k-mesh for the density of states): 57 s on 16 vCPUs (AMD EPYC).", "Together these used 67 vCPU-minutes."]}}